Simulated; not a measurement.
{"formula": "Hf2CoSi2", "space_group": "P4/mbm", "property": "relaxed structure and formation energy", "method": {"name": "r²SCAN", "program": "dft", "known_error": "On magnetic metals in our tests, it missed measured formation enthalpies by 0.08 eV per atom and volumes by 2% on average. Its competing phases and elements may have used any of our builds. Put on one zero, their energies agreed within 0.13 meV per atom in nine of ten, but about one magnetic run in fifty ended in another state."}, "notes": ["A learned potential took the relaxation's first steps, and DFT finished it. No distortion of lower symmetry was looked for, except any that an order of spins or orbitals brings, so the crystal may be unstable against one.", "The values with spin–orbit coupling rest on a further run, with no atom moved and the spins started along c. All the others leave it out.", "The hull is built from a list of measured and predicted phases of these elements, in the same method. Most of those were relaxed by a learned potential and then loosely by DFT, which in a few left the potential's cell as it was.", "In our tests the cohesive energies of 22 transition metals missed by 0.4 eV per atom on average, and a compound carries its elements' errors in proportion.", "The formation energy is relative to hcp Hf, ferromagnetic fcc Co (lower in r²SCAN than its usual form) and diamond Si.", "r²SCAN puts the magnetic metals Cr, Fe and Co too low in energy beside many of their compounds, so one that has been made can seem unstable, most of all where that element is among its competing phases. In our tests, the formation energies of CoSb, Co₂P, Zr₂Co, HfCo₂, FeGe, FeSi and Cr₃Si lay about 0.1 to 0.2 eV per atom above measured ones, but those of Pt's alloys with Cr or Fe (CrPt₃, FePt, FePt₃ and Fe₃Pt) lay about as far below.", "r²SCAN can give a metal moments that are too large, or that the real one lacks, and can choose the wrong order."], "caution": "Some of these results are doubtful; see the notes after them.", "structure": {"cell": {"a": 6.119, "c": 4.114}, "sites": [["Hf", "4g", 0.1711, 0.6711, 0], ["Co", "2b", 0, 0, 0.5], ["Si", "4h", 0.362, 0.862, 0.5]], "relaxed_in": "r²SCAN", "before_relaxation": {"source": "a calculated one from the Alexandria database", "space_group": "P4/mbm", "cell": {"a": 6.132, "c": 4.152}, "sites": [["Hf", "4g", 0.1699, 0.6699, 0], ["Co", "2b", 0, 0, 0.5], ["Si", "4h", 0.3608, 0.8608, 0.5]]}}, "values": {"formation_energy_eV_per_atom": -0.746, "energy_above_hull_meV_per_atom": 96, "cohesive_energy_eV_per_atom": 6.1, "band_gap_eV": 0.0, "states_at_fermi_level_per_eV_per_atom": 0.09, "unenhanced_sommerfeld_coefficient_mJ_per_K2_per_mol_of_atoms": 0.22, "density_g_per_cm3": 10.18, "volume_Å3_per_atom": 15.4, "magnetic_order": "antiferromagnetic", "kind_of_order_is_decided_in_this_method": true, "net_moment_μB_per_formula_unit": 0.0, "formation_energy_with_spin_orbit_eV_per_atom": -0.747, "band_gap_with_spin_orbit_eV": 0.0, "states_at_fermi_level_with_spin_orbit_per_eV_per_atom": 0.1, "dimensions_of_bonding": 3, "is_polar": false, "nearest_neighbours_Å": {"Co–Si": 2.37, "Hf–Si": 2.64}, "neighbours": {"Hf": "6 Si (2 at 2.64 and 4 at 2.80 Å), 5 Hf (1 at 2.96 and 4 at 3.21 Å) and 4 Co at 3.06 Å", "Co": "4 Si at 2.37 Å and 8 Hf at 3.06 Å [cuboctahedron]", "Si": "2 Co at 2.37 Å, 1 Si at 2.39 Å and 6 Hf (2 at 2.64 and 4 at 2.80 Å)"}, "lowest_mixture_of_other_formulas": [{"formula": "Hf3CoSi3", "space_group": "C2/m", "share_of_atoms": 0.7, "formation_energy_eV_per_atom": -0.845, "structure_is_from": "Alexandria"}, {"formula": "HfCoSi", "space_group": "Pnma", "share_of_atoms": 0.3, "formation_energy_eV_per_atom": -0.804, "structure_is_from": "the Materials Project"}], "energy_above_that_mixture_meV_per_atom": 87}, "notes_on_the_results": {"notes": ["The states at the Fermi level are averaged over about 0.1 eV. Its bands overlap so little that this average may be what gives it most of them, so they and the Sommerfeld coefficient are only rough.", "The crystal lies 96 meV per atom above another structure of this formula, one built by analogy with a form of Zr₂CoSi₂, in space group C2/m. That structure has a formation energy of −0.841 eV per atom and 15.4 Å³ per atom, and is listed with 10 atoms in its primitive cell. On its own mesh of k-points, that structure's gap is zero in r²SCAN.", "It has no gap, as the valence and conduction bands overlap, by at least 0.20 eV.", "With spin–orbit coupling it has no gap, as the valence and conduction bands overlap by at least 0.19 eV. Without it there is none, as they overlap by at least 0.20 eV. The two overlaps come from different k-points, so a change in them needn't all be the coupling's."]}, "run_times": {"relaxation_and_ground_state": ["The learned potential PET-OMat, first guess at the structure, which DFT may not use (10 atoms): 8 s on 4 vCPUs (AMD EPYC).", "r²SCAN single point, 5 runs (10 atoms): from 17 s (54 k-points, spin-polarised) to 44 s (320 k-points, spin-polarised, light settings) on 4 vCPUs (Intel Xeon), summing to 2.6 min.", "r²SCAN single point, 5 runs (spin-polarised): from 15 s (10 atoms, 588 k-points) to 60 s (20 atoms, 150 k-points, light settings) on 16 vCPUs (Intel Xeon), summing to 3.0 min.", "r²SCAN relaxation, 2 runs (spin-polarised, 5 steps): 20 s (10 atoms, 250 k-points) and 47 s (20 atoms, 150 k-points) on 16 vCPUs (Intel Xeon).", "r²SCAN single point (10 atoms, 300 k-points, spin-polarised, light settings): 4.5 min on 4 vCPUs (Intel Xeon).", "r²SCAN single point, 3 runs (20 atoms, spin-polarised, light settings): from 66 s to 1.9 min (both of those: 160 k-points) on 16 vCPUs (Intel Xeon), summing to 4.8 min.", "r²SCAN single point with band energies, 4 runs (20 atoms, 294 k-points, spin-polarised): from 40 s (bands at 26 k-points) to 2.1 min (bands at 260 k-points) on 16 vCPUs (Intel Xeon), summing to 5.0 min.", "r²SCAN single point with density of states (20 atoms, 64 k-points, 512-point k-mesh for the density of states, spin-polarised): 44 s on 16 vCPUs (Intel Xeon).", "r²SCAN+SOC single point with density of states (20 atoms, 64 k-points, 512-point k-mesh for the density of states): 1.7 min on 16 vCPUs (Intel Xeon).", "r²SCAN+SOC single point with band energies (20 atoms, 64 k-points, bands at 14 k-points): 1.7 min on 16 vCPUs (Intel Xeon).", "Together these used 5.3 vCPU-hours."]}}